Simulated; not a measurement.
{"title": "A matched pair for the selective deposition of TiO₂: TiCl₄, with AcOH as the inhibitor, on TiN(100) and on Si₃N₄", "precursor": "TiCl₄ [titanium tetrachloride]", "inhibitor": "AcOH [acetic acid]", "co-reactant": "H₂O [water]", "series": ["Selective deposition: each precursor, after AcOH [acetic acid], on two surfaces. The first is bare TiN(100), and the second is amorphous Si₃N₄ with 4.3 NH₂ and 4.3 NH per nm²", "Selective deposition: TiCl₄ [titanium tetrachloride], after each inhibitor, on two surfaces. The first is bare TiN(100), and the second is amorphous Si₃N₄ with 4.3 NH₂ and 4.3 NH per nm²"], "method": "Plane-wave PAW DFT, on periodic slabs. Learned potentials quenched any glass and proposed the poses and paths, and r²SCAN+rVV10 refined the lowest, so it gives the structures, bond lengths and charges. The other functionals' energies are single points on those structures, with hybrids only where the slab has a gap. A lower pose or path may exist, and only a few sorts of first reaction were searched. On a layer those were up to three sorts at what is left of the surface, and one attack on the inhibitor.", "known_errors": "Such calculations failed our test of whether they predict a measured selectivity. A kinetic rule, which we fixed beforehand, turned their energies into a call of growth on one surface, on the other, or with no selectivity. It was right for 22 of 50 published cases (44%), where always saying “no selectivity” is right for 25. Of the 25 selective cases it got 6 and had 3 backwards, and it called 9 of the other 25 selective. Where all the functionals agreed it was right for 19 of 38. On 24 further cases it got 11, as does that same guess. This tests the slabs, the energies and that rule together, and says nothing of any one energy's accuracy. The simpler comparisons of rates that are given here weren't tested themselves, and neither they nor the methods' agreement should be read as a forecast of whether or where a film grows. Each surface is one small, ideal patch, which is taken to stay as it is. A rate is that of the most reactive site that was found, however scarce, so a face with few such sites can seem as reactive as one with many. Steps, grain boundaries, dirt, later reactions, the precursor's decomposition in the gas and the growth of nuclei are left out, so a ratio of first steps' rates isn't a film's selectivity. This method's transition states missed our check against measurements: r²SCAN+rVV10 put 18 of 19, mostly of small molecules on silicon and metals, lower against the gas than experiments do, and was off by 0.38 eV on average (76% of their mean size, or 3.7 decades in a rate at 250 °C), and rev-vdW-DF2 by 0.30 eV (59%). A second check judged r²SCAN+rVV10's mean errors by pass marks that we fixed beforehand. Its measurements are mostly of small molecules, and its desorptions mostly of weakly bound ones, near 200 K. The 55 free-energy barriers to desorption from metals were 22% off, mostly too high, which passes, but is no better than guessing one value for all (rev-vdW-DF2 was 30% off, mostly too low, and misses). Without Au and Ag r²SCAN+rVV10's error is 32%, which would miss. The 31 on bare oxides and graphite were 18% off, which passes (rev-vdW-DF2 was 29% off, and misses). The 20 prefactors of desorption were 1.5 decades off, mostly too high, which only just passes, but is no better than guessing one value for all. The 16 free-energy barriers to a first reaction on metals were 26% off, mostly too low, which misses (rev-vdW-DF2 was 26% off, mostly too low, and misses). The 14 free-energy barriers to a layer's decomposition on metals were 51% off, mostly too high, which misses, and is no better than guessing one value for all (rev-vdW-DF2 was 50% off, and misses). The worst was four times too high, in a perfect layer that left its fragments no free site, and 3 more layers gave no value. The 10 chances that a precursor reacts at a collision were 4.2 decades off, too high in 8, which misses, and is no better than guessing one value for all (rev-vdW-DF2 was 4.0 decades off, too high in 8, and misses). About half of those references are our estimates from the dose that saturates a face, whereas the calculation is for its best site. The 12 chances that H₂ or CH₄ reacts at a collision with a metal were 1.6 decades off, too high in 12, which passes (rev-vdW-DF2 was 1.0 decades off, too high in 10, and passes). The 43 full layers' densities were 27% off, which misses. On metals the outcome was right for 42 of 43 molecules that react on heating, and 18 of 27 that leave whole, which misses. Another 5 of its slowest cases hadn't ended. No rate was checked for a precursor of Mo, Ru or Hf, on a native oxide, or for any precursor on a layer. The Si₃N₄ slab isn't in its lowest form. The values here count from the slab as it was prepared, unless they say otherwise.", "definitions": "Energies are electronic ones, in eV, with no zero-point term. A binding energy, a top and a reaction energy count from the surface and the molecule apart, and are negative where they lie lower. A reaction's top is its highest saddle, or what stands in for one, and its products may lie higher still. Its barrier is that top above the whole molecule's bound state, as it's given. No barrier was searched between that state and the gas or a path's start, so the desorption barrier is taken as the binding's size. A reaction's values are those of the site where its path was followed, and its product may lie lower at another. A table of the fastest reaction's rates takes each method's own fastest at each temperature. But on a layer each reaction's way in from the gas was followed too, and gives the top where it's the harder step. A layer's loss counts from the intact layer, with any co-reactant apart. It's that of one of the better-held molecules, so a weaker one may go sooner, and the last ones later. A method that has no value for it is given r²SCAN+rVV10's in the fates. Those and the uptakes are a freshly dosed layer's, before any co-reactant. A star marks what is bound to the surface, and ·H a molecule or ligand that has taken up a hydrogen.", "rates": {"about": "Rates are by transition-state theory, from each named method's energies on r²SCAN+rVV10's structures, with a value for each temperature. The spread is the range of the methods' logarithms. rev-vdW-DF2 and optB88-vdW are close kin, so their agreement shows little. Gases are ideal, with their translation, rigid rotation, symmetry number and spin. Calculated vibrations are r²SCAN+rVV10's harmonic ones, of the whole molecule and of the surface's light atoms that it engages. A small imaginary one counts as real, and any under 50 cm⁻¹ is raised to that. Vibrations from the clean face are r²SCAN+rVV10's harmonic ones for the same sort of state without the inhibitor, so they leave out any entropy that crowding takes. Estimated vibrations come from a rule of ours, which turns a gas's rigid motions into soft vibrations and is fitted to calculated ones, so their prefactors are only typical ones. On 919 calculated states, most of them outside that fit, it misses the free energy's thermal part by 12% on average (about 13-fold in a rate at 280 °C), and by far more with bulky ligands, so it's shifted to match a like calculated state where there is one. Every site is taken to cover 0.2 nm², to match the calculated one, to ignore its neighbours and to trap each molecule that strikes it while it's empty. Desorption follows from that by detailed balance. “At once” marks a constant over kT/h, about 10¹³ s⁻¹, where this theory fails and no spread is given. A reaction's rate is how fast an unreacted site is converted for good, if that were its only reaction. A product can fall back until its by-product leaves, or until a further step uses it up, which is assumed to take a second. Only the time that a site spends unreacted is counted, so a rate can exceed that step's. A layer's group that leaves as a molecule counts as lost only once it's in the gas. An H atom that splits off an arriving molecule on a metal is assumed not to return. The rate includes the wait for a molecule, so it can't exceed the collisions, and methods that all reach that limit may still differ on the barrier. Tunnelling, other conformers and a weakly bound molecule's free gliding are left out, so the spread isn't the whole error. These are single steps on an ideal face, and not rates of growth.", "celsius": [150, 250, 350], "pressures_Pa": {"precursor": 10, "inhibitor": 100, "co-reactant": 100}}, "surfaces": {"TiN(100)": {"is": "bare TiN(100)", "work_function_eV": {"r²SCAN+rVV10": 2.79}}, "Si₃N₄": {"is": "amorphous Si₃N₄ with 4.3 NH₂ and 4.3 NH per nm²", "note": "This is one patch of 1.2 nm² of one glass, whose sites differ from each other and from other patches'. Its top has tetrahedra that share an edge, which may be unusually reactive.", "slab's_band_edges_from_the_vacuum_eV": {"r²SCAN+rVV10": {"highest_filled": -4.53, "lowest_empty": -0.76}, "HSE06-D3(BJ)": {"highest_filled": -5.15, "lowest_empty": -0.75}}}}, "precursor_on_the_clean_surfaces": {"TiN(100)": {"cell": "1.16 nm², 104 atoms before the gas, 3×3 k-points and 510 eV", "whole_molecule": {"held_by": "1 bond between its Ti and the face's N and 4 bonds between its Cl and the face's Ti", "shortest_distances_Å": {"its Ti to the face's N": 1.95, "its Cl to the face's Ti": 2.5}, "its_most_stretched_bond": "Ti–Cl, by 10%", "bader_charge_of_the_bound_molecule_e": -0.97, "binding_energy_eV": {"r²SCAN+rVV10": -4.39, "rev-vdW-DF2": -3.84, "optB88-vdW": -4.01, "spread": "0.55 eV (13%)"}, "vibrations": "calculated", "desorption": {"log10_prefactor_per_second_at_250_C": 18.5, "log10_rate_constant_per_second": {"r²SCAN+rVV10": [-32.5, -22.7, -16.1], "rev-vdW-DF2": [-25.9, -17.4, -11.7], "optB88-vdW": [-27.9, -19.0, -13.0], "spread": [6.6, 5.3, 4.4]}}}, "fastest_reaction_by_r²SCAN+rVV10_at_250_C": {"equation": "TiCl₄ → TiCl₃* + Cl*", "doubts": ["Some of these results are doubtful; see the notes after them."], "sort": "scission of its Ti–Cl bond", "lengths_at_its_top_Å": {"Ti–Cl, parting": 3.87}, "bader_charge_of_the_gas's_atoms_at_its_end_e": -1.14, "barrier_eV": {"r²SCAN+rVV10": 1.26, "rev-vdW-DF2": 1.23, "optB88-vdW": 1.2, "spread": "0.06 eV (5%)"}, "top_eV": {"r²SCAN+rVV10": -3.12, "rev-vdW-DF2": -2.61, "optB88-vdW": -2.8, "spread": "0.51 eV (16%)"}, "reaction_energy_eV": {"r²SCAN+rVV10": -3.37, "rev-vdW-DF2": -2.76, "optB88-vdW": -2.97, "spread": "0.61 eV (18%)"}, "vibrations": "calculated", "log10_prefactor_per_second_at_250_C": 13.4, "notes_on_the_results": {"doubts": ["By r²SCAN+rVV10 at 250 °C its product mostly falls back, so its rate rests on the assumed further step, and would be higher if that is quicker."]}}, "log10_rate_of_the_fastest_reaction_per_site_per_second": {"r²SCAN+rVV10": [-10.8, -8.5, -6.9], "rev-vdW-DF2": [-11.6, -9.2, -7.5], "optB88-vdW": [-11.1, -8.7, -7.1], "spread": [0.8, 0.7, 0.6]}}, "Si₃N₄": "It isn't given here."}, "inhibitor_on_the_clean_surfaces": {"TiN(100)": {"cell": "1.16 nm², 104 atoms before the gas, 3×3 k-points and 540 eV", "doubts": ["Some of these results are doubtful; see the notes after them."], "whole_molecule": {"held_by": "1 bond between its O and the face's Ti and 1 hydrogen bond between its H and the face's N", "shortest_distances_Å": {"its O to the face's Ti": 2.17, "its H to the face's N": 1.56}, "its_most_stretched_bond": "O–H, by 9%", "bader_charge_of_the_bound_molecule_e": -0.11, "binding_energy_eV": {"r²SCAN+rVV10": -1.21, "rev-vdW-DF2": -1.04, "optB88-vdW": -1.12, "spread": "0.17 eV (14%)"}, "vibrations": "calculated", "desorption": {"log10_prefactor_per_second_at_250_C": 17.2, "log10_rate_constant_per_second": {"r²SCAN+rVV10": [3.3, 5.9, 7.7], "rev-vdW-DF2": [5.2, 7.5, 9.1], "optB88-vdW": [4.4, 6.8, 8.5], "spread": [1.9, 1.6, 1.4]}}}, "fastest_reaction_by_r²SCAN+rVV10_at_250_C": {"equation": "AcOH → OAc* + H*, by O–H scission, with the H going to the face's N", "sort": "scission of its O–H bond at the face's N", "lengths_at_its_top_Å": {"O–H, parting": 1.17, "H–N, forming": 1.35}, "bader_charge_of_the_gas's_atoms_at_its_end_e": -0.4, "barrier_eV": {"r²SCAN+rVV10": 0.02, "rev-vdW-DF2": 0.03, "optB88-vdW": 0.04, "spread": "0.02 eV"}, "top_eV": {"r²SCAN+rVV10": -1.19, "rev-vdW-DF2": -1.01, "optB88-vdW": -1.08, "spread": "0.18 eV (15%)"}, "vibrations": "calculated"}, "log10_rate_of_the_fastest_reaction_per_site_per_second": {"r²SCAN+rVV10": [5.5, 5.5, 5.4], "rev-vdW-DF2": [5.5, 5.5, 5.4], "optB88-vdW": [5.5, 5.5, 5.4], "spread": [0.0, 0.0, 0.0]}, "notes_on_the_results": {"doubts": ["The program warned of the electronic state or energy of the bound molecule (density in vacuum)."]}}, "Si₃N₄": {"cell": "1.16 nm², 105 atoms before the gas, 1×1 k-points and 540 eV", "whole_molecule": {"held_by": "1 hydrogen bond between its H and the face's N and 2 hydrogen bonds between its O and the face's H", "shortest_distances_Å": {"its H to the face's N": 1.56, "its O to the face's H": 1.89}, "its_most_stretched_bond": "O–H, by 8%", "bader_charge_of_the_bound_molecule_e": -0.1, "binding_energy_eV": {"r²SCAN+rVV10": -1.02, "rev-vdW-DF2": -0.93, "optB88-vdW": -1.04, "HSE06-D3(BJ)": -1.05, "ωB97M-V": -0.95, "spread": "0.12 eV (12%)"}, "vibrations": "calculated", "desorption": {"log10_prefactor_per_second_at_250_C": 18.2, "log10_rate_constant_per_second": {"r²SCAN+rVV10": [6.9, 9.0, 10.5], "rev-vdW-DF2": [7.9, 9.9, 11.2], "optB88-vdW": [6.6, 8.9, 10.3], "HSE06-D3(BJ)": [6.5, 8.8, 10.3], "ωB97M-V": [7.8, 9.8, 11.1], "spread": [1.4, 1.1, 0.9]}}}, "fastest_reaction_by_r²SCAN+rVV10_at_250_C": {"equation": "NH₂* + AcOH → OAc* + NH₃", "doubts": ["Some of these results are doubtful; see the notes after them."], "sort": "condensation of its O–H with the face's N–H group", "lengths_at_its_top_Å": {"O–H, parting": 1.55, "H–N, forming": 1.07, "Si–O, forming": 2.17}, "barrier_eV": {"r²SCAN+rVV10": 0.77, "rev-vdW-DF2": 0.81, "optB88-vdW": 0.78, "HSE06-D3(BJ)": 0.86, "ωB97M-V": 0.78, "spread": "0.09 eV (12%)"}, "top_eV": {"r²SCAN+rVV10": -0.25, "rev-vdW-DF2": -0.13, "optB88-vdW": -0.26, "HSE06-D3(BJ)": -0.19, "ωB97M-V": -0.16, "spread": "0.13 eV (52%)"}, "reaction_energy_with_the_by_product_in_the_gas_eV": {"r²SCAN+rVV10": -0.68, "rev-vdW-DF2": -0.58, "optB88-vdW": -0.68, "HSE06-D3(BJ)": -0.63, "ωB97M-V": -0.69, "spread": "0.11 eV (16%)"}, "desorption_barrier_of_the_by_product_eV": {"r²SCAN+rVV10": 0.33, "rev-vdW-DF2": 0.28, "optB88-vdW": 0.34, "HSE06-D3(BJ)": 0.29, "ωB97M-V": 0.34, "spread": "0.06 eV (18%)"}, "vibrations": "calculated and estimated", "log10_prefactor_per_second_at_250_C": 13.3, "notes_on_the_results": {"doubts": ["Its top has no imaginary vibration among the atoms that were moved, so it's very flat, or needs more of the face to move."]}}, "log10_rate_of_the_fastest_reaction_per_site_per_second": {"r²SCAN+rVV10": [2.4, 2.0, 1.7], "rev-vdW-DF2": [0.9, 0.8, 0.7], "optB88-vdW": [2.4, 2.0, 1.8], "HSE06-D3(BJ)": [1.6, 1.4, 1.2], "ωB97M-V": [1.6, 1.1, 1.0], "spread": [1.5, 1.2, 1.1]}, "other_reactions": [{"equation": "AcOH → OAc* + H*, by O–H scission, opening one of the face's Si–N bonds", "r²SCAN+rVV10": {"top_eV": -0.55}, "notes_on_the_results": {"doubts": ["At 250 °C its product mostly falls back."]}}]}}, "inhibitor_layers": {"TiN(100)": {"form": "a layer of C₂H₃O₂ from AcOH, held by O–Ti bonds (AcOH → C₂H₃O₂* + ½ H₂)", "molecules_in_the_cell": 10, "molecules_per_nm2": 5.6, "height_Å": 4.5, "bonds_to_the_face": {"O–Ti": {"for_each_molecule": 2.0, "mean_Å": 2.05}}, "share_of_the_face_hidden_from_above": 0.87, "widest_opening_from_above_Å": 1.7, "widest_opening_with_one_missing_Å": 4.1, "energy_of_adding_the_first_eV": {"r²SCAN+rVV10": -2.52, "rev-vdW-DF2": -2.22, "optB88-vdW": -2.38, "spread": "0.30 eV (12%)"}, "loss_by_heat": {"equation": "C₂H₃O₂* → C₂H₃O* + O*", "doubts": ["An acid's layer on a metal may also decompose by C–H scission, which wasn't searched, and so may go far sooner than this.", "Some of these results are doubtful; see the notes after them."], "top_eV": {"r²SCAN+rVV10": 2.25, "rev-vdW-DF2": 2.33, "optB88-vdW": 2.22, "spread": "0.11 eV (5%)"}, "reaction_energy_eV": {"r²SCAN+rVV10": 1.97, "rev-vdW-DF2": 2.08, "optB88-vdW": 1.93, "spread": "0.15 eV (8%)"}, "vibrations": "calculated and estimated", "log10_rate_of_crossing_its_top_per_molecule_per_second": {"r²SCAN+rVV10": [-13.0, -7.9, -4.5], "rev-vdW-DF2": [-13.8, -8.6, -5.1], "optB88-vdW": [-12.5, -7.6, -4.2], "spread": [1.3, 1.0, 0.9]}, "notes_on_the_results": {"doubts": ["By r²SCAN+rVV10 at 250 °C its product mostly falls back, so its rate of crossing is an upper limit on its decomposing by this path.", "In C₂H₃O₂* → C₂H₃O* + O* nothing was followed to the gas. Its products lie where the path ended, which may be far above their lowest places. So the molecule may decompose nearly as fast as it crosses that top."]}}, "loss_by_H₂O": {"equation": "C₂H₃O₂* + H₂O → AcOH + OH*", "doubts": ["Some of these results are doubtful; see the notes after them."], "top_eV": {"r²SCAN+rVV10": 0.61, "rev-vdW-DF2": 0.69, "optB88-vdW": 0.64, "spread": "0.08 eV (13%)"}, "note": "In r²SCAN+rVV10 its top is crossed far faster than this, and the rate is set by the escape of what leaves.", "reaction_energy_with_the_by_product_adsorbed_eV": {"r²SCAN+rVV10": 0.46, "rev-vdW-DF2": 0.58, "optB88-vdW": 0.5, "spread": "0.12 eV (26%)"}, "reaction_energy_with_the_by_product_in_the_gas_eV": {"r²SCAN+rVV10": 1.49, "rev-vdW-DF2": 1.41, "optB88-vdW": 1.52, "spread": "0.11 eV (7%)"}, "vibrations": "calculated", "log10_rate_per_molecule_per_second": {"r²SCAN+rVV10": [-10.3, -6.9, -4.7], "rev-vdW-DF2": [-9.4, -6.3, -4.3], "optB88-vdW": [-10.7, -7.3, -5.0], "spread": [1.3, 1.0, 0.7]}, "notes_on_the_results": {"doubts": ["A stretch of its way has no located saddle, and a higher one may lie there.", "Its saddle is very loose, or another motion's."]}}}, "Si₃N₄": {"form": "a layer of C₂H₃O₂ from AcOH, held by O–Si bonds, in place of some of the face's NH₂ (AcOH + NH₂* → C₂H₃O₂* + NH₃)", "molecules_in_the_cell": 5, "molecules_per_nm2": 4.3, "height_Å": 2.9, "bonds_to_the_face": {"O–Si": {"for_each_molecule": 1.0, "mean_Å": 1.67}}, "hydrogen_bonds": {"the face's N–H to its O": {"for_each_molecule": 0.6, "mean_Å": 2.16}}, "share_of_the_face_hidden_from_above": 0.73, "widest_opening_from_above_Å": 3.4, "widest_opening_with_one_missing_Å": 3.4, "face's_protons_left_in_the_cell": {"N–H": 5}, "energy_of_adding_the_first_eV": {"r²SCAN+rVV10": -0.74, "rev-vdW-DF2": -0.68, "optB88-vdW": -0.79, "HSE06-D3(BJ)": -0.7, "ωB97M-V": -0.77, "spread": "0.11 eV (15%)"}, "loss_by_heat": {"equation": "C₂H₃O₂* + H* → AcOH", "doubts": ["Some of these results are doubtful; see the notes after them."], "top_eV": {"r²SCAN+rVV10": 2.13, "rev-vdW-DF2": 2.08, "optB88-vdW": 2.16, "HSE06-D3(BJ)": 2.16, "ωB97M-V": 2.2, "spread": "0.12 eV (6%)"}, "note": "In r²SCAN+rVV10 its top is crossed far faster than this, and the rate is set by the escape of what leaves.", "reaction_energy_with_the_by_product_adsorbed_eV": {"r²SCAN+rVV10": 1.95, "rev-vdW-DF2": 1.85, "optB88-vdW": 1.94, "HSE06-D3(BJ)": 1.97, "ωB97M-V": 2.05, "spread": "0.20 eV (10%)"}, "reaction_energy_with_the_by_product_in_the_gas_eV": {"r²SCAN+rVV10": 4.13, "rev-vdW-DF2": 3.84, "optB88-vdW": 4.05, "HSE06-D3(BJ)": 4.16, "ωB97M-V": 4.24, "spread": "0.40 eV (10%)"}, "vibrations": "calculated", "log10_rate_per_molecule_per_second": {"r²SCAN+rVV10": [-30.1, -20.9, -14.6], "rev-vdW-DF2": [-26.7, -18.1, -12.3], "optB88-vdW": [-29.2, -20.1, -14.0], "HSE06-D3(BJ)": [-30.4, -21.1, -14.9], "ωB97M-V": [-31.4, -21.9, -15.5], "spread": [4.7, 3.8, 3.2]}, "notes_on_the_results": {"doubts": ["One of its bonds parts where no saddle was located, so its saddle is that of another stage.", "Its saddle is very loose, or another motion's.", "The layer is crowded, in that its weakest molecule gains 0.3 eV less than a lone one in r²SCAN+rVV10. Any one molecule's loss can relieve that, so a fast loss may only thin the layer."]}}, "loss_by_H₂O": {"equation": "C₂H₃O₂* + H₂O → AcOH + OH*", "doubts": ["Some of these results are doubtful; see the notes after them."], "top_eV": {"r²SCAN+rVV10": 0.27, "rev-vdW-DF2": 0.32, "optB88-vdW": 0.28, "HSE06-D3(BJ)": 0.41, "ωB97M-V": 0.33, "spread": "0.14 eV (52%)"}, "reaction_energy_with_the_by_product_in_the_gas_eV": {"r²SCAN+rVV10": -0.06, "rev-vdW-DF2": -0.08, "optB88-vdW": 0.02, "HSE06-D3(BJ)": -0.05, "ωB97M-V": 0.03, "spread": "0.11 eV"}, "vibrations": "calculated", "log10_rate_per_molecule_per_second": {"r²SCAN+rVV10": [-3.3, -2.5, -2.0], "rev-vdW-DF2": [-3.9, -3.0, -2.4], "optB88-vdW": [-3.5, -2.7, -2.1], "HSE06-D3(BJ)": [-5.0, -3.9, -3.1], "ωB97M-V": [-4.0, -3.1, -2.5], "spread": [1.7, 1.4, 1.1]}, "notes_on_the_results": {"doubts": ["One of its bonds parts where no saddle was located, so its saddle is that of another stage.", "The layer is crowded, in that its weakest molecule gains 0.3 eV less than a lone one in r²SCAN+rVV10. Any one molecule's loss can relieve that, so a fast loss may only thin the layer."]}}}}, "precursor_on_a_full_layer": {"TiN(100)": {"cell": "1.78 nm², with 230 atoms in the slab and its layer, 2×2 k-points and a cutoff of 540 eV", "doubts": ["Some of these results are doubtful; see the notes after them."], "not_searched": ["The products of scission of its Ti–Cl bond didn't keep their bonds as DFT relaxed them."], "whole_molecule": {"held_by": "the charge that it has traded with the surface, with no bond or hydrogen bond, going by distances", "shortest_distances_Å": {"its Cl to an inhibitor's H": 2.7}, "height_of_its_Ti_above_the_undisturbed_layer's_highest_heavy_atom_Å": 3.3, "bader_charge_of_the_bound_molecule_e": -0.49, "binding_energy_eV": {"r²SCAN+rVV10": -0.78, "rev-vdW-DF2": -0.58, "optB88-vdW": -0.75, "spread": "0.20 eV (26%)"}, "vibrations": "estimated", "desorption": {"log10_prefactor_per_second_at_250_C": 16.2, "log10_rate_constant_per_second": {"r²SCAN+rVV10": [8.2, 9.8, 10.8], "rev-vdW-DF2": [10.6, 11.7, 12.4], "optB88-vdW": [8.5, 10.0, 11.0], "spread": [2.4, 1.9, 1.6]}}}, "fastest_reaction_by_r²SCAN+rVV10_at_250_C": {"equation": "[C₂H₃O₂]* + TiCl₄ → Cl* + [C₂H₃O₂]TiCl₃*, where the inhibitor's group is in square brackets", "doubts": ["Some of these results are doubtful; see the notes after them."], "sort": "an attack at the O that anchors the inhibitor, with a ligand going to the face's Ti", "lengths_at_its_top_Å": {"Ti–Cl, parting": 2.82, "Ti–O, forming": 1.9, "Cl–Ti, forming": 2.45}, "barrier_eV": {"r²SCAN+rVV10": 0.51, "rev-vdW-DF2": 0.63, "optB88-vdW": 0.54, "spread": "0.12 eV (24%)"}, "top_eV": {"r²SCAN+rVV10": -0.27, "rev-vdW-DF2": 0.05, "optB88-vdW": -0.22, "spread": "0.32 eV (119%)"}, "reaction_energy_eV": {"r²SCAN+rVV10": -0.4, "rev-vdW-DF2": -0.08, "optB88-vdW": -0.34, "spread": "0.32 eV (80%)"}, "vibrations": "estimated", "log10_prefactor_per_second_at_250_C": 11.1, "notes_on_the_results": {"doubts": ["By r²SCAN+rVV10 at 250 °C its product mostly falls back, so its rate rests on the assumed further step, and would be higher if that is quicker.", "Its saddle wasn't followed down to the reactants and the products."]}}, "log10_rate_of_the_fastest_reaction_per_site_per_second": {"r²SCAN+rVV10": [-9.8, -10.7, -11.2], "rev-vdW-DF2": [-13.7, -13.8, -13.8], "optB88-vdW": [-10.6, -11.3, -11.7], "spread": [3.9, 3.1, 2.6]}, "notes_on_the_results": {"doubts": ["The bound precursor is partly or wholly an ion, with no bond to the face or the layer. Such ions repel, so this binding holds only for about one to a cell, and doesn't show that they would fill the sites. No hybrid checked that transfer of charge, which semilocal functionals tend to overstate."]}}, "Si₃N₄": {"cell": "1.16 nm², with 125 atoms in the slab and its layer, 1×1 k-points and a cutoff of 540 eV", "whole_molecule": {"held_by": "bonding of its Ti to an inhibitor's O, bonding of its Ti to the face's N and hydrogen bonding of its Cl to the face's H", "shortest_distances_Å": {"its Cl to the face's H": 2.36, "its Ti to the face's N": 2.29, "its Ti to an inhibitor's O": 2.07}, "height_of_its_Ti_above_the_undisturbed_layer's_highest_heavy_atom_Å": -0.6, "bader_charge_of_the_bound_molecule_e": -0.16, "binding_energy_eV": {"r²SCAN+rVV10": -1.09, "rev-vdW-DF2": -0.79, "optB88-vdW": -1.05, "HSE06-D3(BJ)": -1.15, "spread": "0.36 eV (33%)"}, "vibrations": "estimated", "desorption": {"log10_prefactor_per_second_at_250_C": 17.6, "log10_rate_constant_per_second": {"r²SCAN+rVV10": [4.4, 6.9, 8.6], "rev-vdW-DF2": [7.9, 9.8, 11.0], "optB88-vdW": [4.8, 7.3, 8.9], "HSE06-D3(BJ)": [3.6, 6.3, 8.1], "spread": [4.3, 3.5, 2.9]}}}, "fastest_reaction_by_r²SCAN+rVV10_at_250_C": {"equation": "N–H* + TiCl₄ → N–TiCl₃* + HCl", "sort": "exchange of its Cl with the face's N–H", "lengths_at_its_top_Å": {"N–H, parting": 1.47, "H–Cl, forming": 1.44, "Ti–N, forming": 1.96}, "barrier_eV": {"r²SCAN+rVV10": 1.33, "rev-vdW-DF2": 1.29, "optB88-vdW": 1.31, "HSE06-D3(BJ)": 1.37, "spread": "0.08 eV (6%)"}, "top_eV": {"r²SCAN+rVV10": 0.24, "rev-vdW-DF2": 0.5, "optB88-vdW": 0.26, "HSE06-D3(BJ)": 0.22, "spread": "0.28 eV (117%)"}, "reaction_energy_with_the_by_product_in_the_gas_eV": {"r²SCAN+rVV10": 0.04, "rev-vdW-DF2": 0.21, "optB88-vdW": 0.02, "HSE06-D3(BJ)": -0.13, "spread": "0.34 eV"}, "desorption_barrier_of_the_by_product_eV": {"r²SCAN+rVV10": 0.18, "rev-vdW-DF2": 0.1, "optB88-vdW": 0.17, "HSE06-D3(BJ)": 0.1, "spread": "0.08 eV (44%)"}, "vibrations": "calculated and estimated", "log10_prefactor_per_second_at_250_C": 13.1}, "log10_rate_of_the_fastest_reaction_per_site_per_second": {"r²SCAN+rVV10": [-3.0, -2.4, -2.0], "rev-vdW-DF2": [-5.8, -4.8, -4.1], "optB88-vdW": [-3.1, -2.5, -2.2], "HSE06-D3(BJ)": [-3.2, -2.1, -1.8], "spread": [2.8, 2.7, 2.3]}, "other_reactions": [{"equation": "[C₂H₃O₂]* + TiCl₄ → Cl* + [C₂H₃O₂]TiCl₃, where the inhibitor's group is in square brackets", "doubts": ["Some of these results are doubtful; see the notes after them."], "r²SCAN+rVV10": {"top_eV": 0.64, "reaction_energy_with_the_by_product_in_the_gas_eV": 0.34}, "notes_on_the_results": {"doubts": ["In the learned potential its products didn't keep the equation's bonds while they lay together on the surface, so only their energy apart is given.", "Other bonds changed too, or an inhibitor was pushed up, and the energies include that."]}}]}}, "precursor_on_a_layer_with_one_molecule_missing": {"TiN(100)": {"cell": "1.78 nm², with 223 atoms in the slab and its layer, 2×2 k-points and a cutoff of 540 eV", "not_searched": ["The products of an attack at the O that anchors the inhibitor, with a ligand going to the face's Ti didn't keep their bonds as DFT relaxed them."], "whole_molecule": {"held_by": "bonding of its Cl to the face's Ti", "shortest_distances_Å": {"its Cl to the face's Ti": 2.58}, "height_of_its_Ti_above_the_undisturbed_layer's_highest_heavy_atom_Å": -0.1, "bader_charge_of_the_bound_molecule_e": -0.77, "binding_energy_eV": {"r²SCAN+rVV10": -1.93, "rev-vdW-DF2": -1.36, "optB88-vdW": -1.7, "spread": "0.57 eV (30%)"}, "vibrations": "estimated", "desorption": {"log10_prefactor_per_second_at_250_C": 18.2, "log10_rate_constant_per_second": {"r²SCAN+rVV10": [-4.1, 0.2, 3.0], "rev-vdW-DF2": [2.7, 5.7, 7.7], "optB88-vdW": [-1.4, 2.4, 4.9], "spread": [6.8, 5.5, 4.7]}}}, "fastest_reaction_by_r²SCAN+rVV10_at_250_C": {"equation": "TiCl₄ → TiCl₃* + Cl*", "doubts": ["Some of these results are doubtful; see the notes after them."], "sort": "scission of its Ti–Cl bond", "reaction_energy_eV": {"r²SCAN+rVV10": -1.59, "rev-vdW-DF2": -0.95, "optB88-vdW": -1.28, "spread": "0.64 eV (40%)"}, "vibrations": "from the clean face and estimated", "notes_on_the_results": {"doubts": ["A constrained structure stands in for its transition state, so its rate is rough. By r²SCAN+rVV10 at 250 °C its product mostly falls back, so its rate rests on the assumed further step, and would be higher if that is quicker.", "No top was located before its product, and none is given. A constrained structure beyond that product stands in for one in its rates, which would be about the same without it."]}}, "log10_rate_of_the_fastest_reaction_per_site_per_second": {"r²SCAN+rVV10": [-3.6, -2.8, -2.2], "rev-vdW-DF2": [-4.6, -5.0, -6.3], "optB88-vdW": [-4.6, -3.6, -3.6], "spread": [1.0, 2.2, 4.1]}}, "Si₃N₄": {"cell": "1.16 nm², with 121 atoms in the slab and its layer, 1×1 k-points and a cutoff of 540 eV", "whole_molecule": {"held_by": "bonding of its Ti to an inhibitor's O, bonding of its Ti to the face's N and hydrogen bonding of its Cl to the face's H", "shortest_distances_Å": {"its Cl to the face's H": 2.25, "its Ti to the face's N": 2.27, "its Ti to an inhibitor's O": 2.06}, "height_of_its_Ti_above_the_undisturbed_layer's_highest_heavy_atom_Å": -0.6, "bader_charge_of_the_bound_molecule_e": -0.17, "binding_energy_eV": {"r²SCAN+rVV10": -1.43, "rev-vdW-DF2": -1.14, "optB88-vdW": -1.4, "HSE06-D3(BJ)": -1.53, "ωB97M-V": -1.52, "spread": "0.39 eV (27%)"}, "vibrations": "estimated", "desorption": {"log10_prefactor_per_second_at_250_C": 17.4, "log10_rate_constant_per_second": {"r²SCAN+rVV10": [0.0, 3.3, 5.6], "rev-vdW-DF2": [3.4, 6.1, 7.9], "optB88-vdW": [0.3, 3.6, 5.8], "HSE06-D3(BJ)": [-1.2, 2.4, 4.8], "ωB97M-V": [-1.1, 2.4, 4.8], "spread": [4.6, 3.7, 3.1]}}}, "fastest_reaction_by_r²SCAN+rVV10_at_250_C": {"equation": "N–H* + TiCl₄ → N–TiCl₃* + HCl", "sort": "exchange of its Cl with the face's N–H", "lengths_at_its_top_Å": {"N–H, parting": 1.39, "Ti–Cl, parting": 3.4, "Ti–N, forming": 1.96}, "barrier_eV": {"r²SCAN+rVV10": 1.28, "rev-vdW-DF2": 1.24, "optB88-vdW": 1.27, "HSE06-D3(BJ)": 1.33, "ωB97M-V": 1.4, "spread": "0.16 eV (12%)"}, "top_eV": {"r²SCAN+rVV10": -0.15, "rev-vdW-DF2": 0.1, "optB88-vdW": -0.13, "HSE06-D3(BJ)": -0.2, "ωB97M-V": -0.12, "spread": "0.30 eV (200%)"}, "reaction_energy_with_the_by_product_in_the_gas_eV": {"r²SCAN+rVV10": -0.35, "rev-vdW-DF2": -0.17, "optB88-vdW": -0.37, "HSE06-D3(BJ)": -0.53, "ωB97M-V": -0.5, "spread": "0.36 eV (103%)"}, "desorption_barrier_of_the_by_product_eV": "The products lie under 0.1 eV higher apart than where the path ended, which may be a strained state.", "vibrations": "calculated and estimated", "log10_prefactor_per_second_at_250_C": 13.1}, "log10_rate_of_the_fastest_reaction_per_site_per_second": {"r²SCAN+rVV10": [-2.1, 0.7, 1.4], "rev-vdW-DF2": [-1.7, -0.7, -0.6], "optB88-vdW": [-2.0, 0.8, 1.2], "HSE06-D3(BJ)": [-2.7, 0.3, 1.7], "ωB97M-V": [-3.5, -0.4, 1.1], "spread": [1.8, 1.5, 2.3]}, "other_reactions": [{"equation": "[C₂H₃O₂]* + TiCl₄ → Cl* + [C₂H₃O₂]TiCl₃, where the inhibitor's group is in square brackets", "r²SCAN+rVV10": {"top_eV": 0.78, "reaction_energy_with_the_by_product_in_the_gas_eV": 0.22}}]}}, "comparison": {"about": "These are calculated steps on ideal slabs, and no forecast of whether or where a film grows, even where the methods agree. A rule that we built on such steps called 22 of 50 published cases of selective deposition rightly (44%), where always saying “no selectivity” gets 25. What follows comes from the same states as the rates above. The precursor's uptake is how often an empty site gains it for at least a second. Where the bound molecule stays that long, every collision is assumed to count, less any that a calculated saddle before that state turns back. Otherwise it's the collisions times the chance of its likeliest reaction that leaves its central atom there. It has a range where a product can fall back or carry that atom off, or where the whole molecule, if it ignored its neighbours, would fill most sites but leaves within a second, as the further step that uses that state up takes a second or no time. Where r²SCAN+rVV10 has a by-product leave within that second, its calculated exit is the further step, and gives no range. By our own criterion the inhibitor stays where a lone molecule takes the layer's form within 100 s at 100 Pa, and then can't return to the gas within a second. A form that loses an H to a metal, or an acidic one to a bare metallic nitride's N or a metal's adsorbed O (whose hop to the metal is assumed), stays instead unless it's over 0.2 eV uphill in free energy, with that H adsorbed or gone as H₂ at 0.1 Pa, and always where we lack the H's energy. The layer is then taken to be complete, unless heat removes one of its molecules, or takes one over the top of a scission on a metal (other than a β hydrogen's), within a second, which may only thin it, and the precursor then has no rate. Nor has it where a form that wouldn't last crosses such a top, or loses one of two fragments other than H, sooner than it returns to the gas. Otherwise, where no form stays the surface is taken to be clean, though a few molecules may still break there, and where only another form does, whose layer wasn't calculated, the precursor has no rate. A layer is full by our own cut-off on what a further molecule gains, and a missing molecule's site is as it was before the inhibitor came. Further bonds, cross-links and reactions of a molecule's leftover ligands are left out, and only a few sorts of loss were searched. A form that has given off a by-product is assumed not to return, though on a hydroxylated oxide it might, by taking a neighbouring OH's proton.", "the_inhibitor's_fate": {"TiN(100)": {"note": "These leave out a possible way of decomposing, which wasn't searched.", "r²SCAN+rVV10": ["stays", "stays", "stays"], "rev-vdW-DF2": ["stays", "stays", "stays"], "optB88-vdW": ["stays", "stays", "stays"]}, "Si₃N₄": {"r²SCAN+rVV10": ["stays", "stays", "stays"], "rev-vdW-DF2": ["stays", "stays", "stays"], "optB88-vdW": ["stays", "stays", "stays"], "HSE06-D3(BJ)": ["stays", "stays", "stays"], "ωB97M-V": ["stays", "stays", "stays"]}}, "at_250_C": {"the inhibitor": "By r²SCAN+rVV10, on TiN(100) the inhibitor stays, and on Si₃N₄ it stays. On TiN(100) the layer's form lasts only if the H that it loses is carried off. On TiN(100) the layer may decompose far sooner than calculated, by a scission that wasn't searched. On Si₃N₄ H₂O removes a better-held molecule of the layer in very roughly 10^3 s (C₂H₃O₂* + H₂O → AcOH + OH*, -0.1 eV), which may only thin it, as it's crowded. What that leaves can differ from the calculated gap."}}}